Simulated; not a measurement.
{"formula": "Sr2MnWO6", "space_group": "P2_1/c", "property": "Bader charges", "method": {"name": "r²SCAN+U (U = 1.7 eV on Mn and 3 eV on W), with Bader's analysis of the density", "program": "our DFT code", "known_error": "In our tests on over 100 crystals, our DFT code's and VASP's mean charges of an element differed by 0.01 e in the median, and by about 0.3 e at most, in perchlorates, where our DFT code's match a calculation with all the electrons."}, "notes": ["A Bader charge is not an oxidation state: in a salt it's usually smaller, and in an alloy it also counts how the atoms share the space.", "Our own script averages the atoms' charges, and gives any maximum of the density on a bond between two like atoms of a non-metal or metalloid to those atoms.", "The values leave out spin–orbit coupling.", "The remaining notes are on the crystal's structure and ground state.", "In our tests on oxides of divalent Mn or Ni, the gap in r²SCAN with a U was mostly too narrow, by up to 1.8 eV.", "r²SCAN+U can choose the wrong magnetic order, or give one to a crystal that really has none."], "caution": "The crystal's structure or ground state is in some doubt; see the notes after the results.", "structure": {"cell": {"a": 5.679, "b": 5.694, "c": 9.819, "beta": 125.24}, "sites": [["Sr", "4e", 0.2543, 0.028, 0.7495], ["Mn", "2a", 0, 0, 0], ["W", "2d", 0.5, 0, 0.5], ["O", "4e", 0.2006, 0.0134, 0.2649], ["O", "4e", 0.2664, 0.7039, 0.0326], ["O", "4e", 0.3334, 0.2321, 0.0347]], "relaxed_in": "r²SCAN+U (U = 1.7 eV on Mn and 3 eV on W)", "starting_structure": "a measured one from the Crystallography Open Database"}, "values": {"mean_charges_e": {"Sr": 1.64, "Mn": 1.57, "W": 3.17, "O": -1.34}, "mean_basin_volumes_Å3": {"Sr": 16.0, "Mn": 9.4, "W": 8.4, "O": 13.3}}, "ground_state": {"method": "r²SCAN+U", "program": "our DFT code", "energy_above_hull_meV_per_atom": 0, "magnetic_order": "antiferromagnetic"}, "notes_on_the_results": {"notes": ["The remaining notes are on the crystal's structure and ground state.", "In rougher runs, whose k-points may differ, another magnetic order has nearly the lowest one's energy, and a gap in r²SCAN+U that is about 0.4 eV narrower."]}, "run_times": {"this_property": ["Our DFT code, r²SCAN+U single point with Bader charges (40 atoms, 80 k-points, spin-polarised): 70 s on 16 vCPUs (Intel Xeon)."]}}